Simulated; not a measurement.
{"formula": "Rh2GaAs", "space_group": "P2_1/c", "property": "relaxed structure and formation energy", "method": {"name": "r²SCAN", "program": "dft", "known_error": "On compounds other than oxides and halides in our tests, it missed measured formation enthalpies by 0.06 eV per atom and volumes by 1.6% on average. Its competing phases and elements may have used any of our builds. Put on one zero, their energies agreed within 0.13 meV per atom in nine of ten, but about one magnetic run in fifty ended in another state."}, "notes": ["A learned potential took the relaxation's first steps, and DFT finished it. No distortion of lower symmetry was looked for, except any that an order of spins or orbitals brings, so the crystal may be unstable against one.", "The hull is built from a list of measured and predicted phases of these elements, in the same method. Most of those were relaxed by a learned potential and then loosely by DFT, which in a few left the potential's cell as it was.", "In our tests the cohesive energies of 22 transition metals missed by 0.4 eV per atom on average, and a compound carries its elements' errors in proportion.", "The states at the Fermi level are averaged over about 0.1 eV.", "A label such as Rh1 counts that element's sites, in the structure's order.", "The formation energy is relative to fcc Rh, α-Ga and black As (not its usual form).", "Our list of phases has no other structure of this formula, so none was compared."], "values": {"formation_energy_eV_per_atom": -0.576, "energy_above_hull_meV_per_atom": 61, "cohesive_energy_eV_per_atom": 4.72, "band_gap_eV": 0.0, "states_at_fermi_level_per_eV_per_atom": 0.41, "unenhanced_sommerfeld_coefficient_mJ_per_K2_per_mol_of_atoms": 0.97, "density_g_per_cm3": 9.49, "volume_Å3_per_atom": 15.33, "magnetic_order": "none", "dimensions_of_bonding": 3, "is_polar": false, "nearest_neighbours_Å": {"Rh–As": 2.42, "Rh–Ga": 2.51}, "neighbours": {"Rh1": "4 As (1 at 2.46, 2 at 2.48 and 1 at 2.53 Å), 2 Ga at 2.58 and 2.65 Å and 5 Rh at 2.87 to 3.19 Å", "Rh2": "2 As at 2.42 and 2.45 Å, 4 Ga at 2.51 to 2.65 Å and 5 Rh at 2.89 to 3.21 Å", "Ga": "6 Rh at 2.51 to 2.65 Å, 1 As at 2.94 Å and 1 Ga at 2.96 Å [1 more As at 3.35 Å]", "As": "6 Rh at 2.42 to 2.53 Å and 1 Ga at 2.94 Å [distorted AsRh₆ trigonal prism]"}, "lowest_mixture_of_other_formulas": [{"formula": "RhGa", "space_group": "Pm-3m", "share_of_atoms": 0.5, "formation_energy_eV_per_atom": -0.727, "structure_is_from": "the Materials Project"}, {"formula": "RhAs2", "space_group": "P2_1/c", "share_of_atoms": 0.25, "formation_energy_eV_per_atom": -0.568, "structure_is_from": "the Materials Project"}, {"formula": "Rh2As", "space_group": "Fm-3m", "share_of_atoms": 0.25, "formation_energy_eV_per_atom": -0.525, "structure_is_from": "the Materials Project"}], "energy_above_that_mixture_meV_per_atom": 61}, "structure": {"cell": {"a": 6.898, "b": 6.297, "c": 5.648, "beta": 89.97}, "sites": [["Rh", "4e", 0.1055, 0.2075, 0.4924], ["Rh", "4e", 0.3574, 0.7017, 0.0052], ["Ga", "4e", 0.3805, 0.0845, 0.1962], ["As", "4e", 0.1339, 0.5621, 0.3053]], "relaxed_in": "r²SCAN", "before_relaxation": {"source": "a calculated one from the Alexandria database", "space_group": "P2_1/c", "cell": {"a": 6.923, "b": 6.369, "c": 5.709, "beta": 90}, "sites": [["Rh", "4e", 0.1036, 0.2057, 0.4911], ["Rh", "4e", 0.3565, 0.6995, 0.0057], ["Ga", "4e", 0.3804, 0.0852, 0.1956], ["As", "4e", 0.1342, 0.5603, 0.3064]]}}, "notes_on_the_results": {"notes": ["Through its 4 As, Rh1 shares edges with 5 Rh, and corners with 10 Rh (Rh–As–Rh 79 to 144°). Through its 2 As, Rh2 shares an edge with 1 Rh, and corners with 8 Rh (Rh–As–Rh 73 to 144°). That count leaves out Ga.", "No lower state came from starting with parallel spins."]}, "run_times": {"relaxation_and_ground_state": ["The learned potential PET-MAD, first guess at the structure, which DFT may not use (16 atoms): 17 s on 4 vCPUs (AMD EPYC).", "r²SCAN single point (16 atoms, 48 k-points, spin-polarised): 53 s on 4 vCPUs (Intel Xeon).", "r²SCAN single point, 4 runs (16 atoms): from 9 s (150 k-points, light settings) to 38 s (360 k-points) on 16 vCPUs (Intel Xeon), summing to 95 s.", "r²SCAN relaxation (16 atoms, 144 k-points, 8 steps): 31 s on 16 vCPUs (Intel Xeon).", "r²SCAN single point with band energies (16 atoms, 200 k-points, bands at 272 k-points): 39 s on 16 vCPUs (Intel Xeon).", "Together these used 49 vCPU-minutes."]}}